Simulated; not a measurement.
{"formula": "Yb2O2Se", "space_group": "P-3m1", "property": "magnetic moments under pressure", "method": {"name": "r²SCAN, from cells of slightly less and more volume with the shape and atoms relaxed, at 0 K", "program": "dft", "known_error": "In our tests of r²SCAN on three strongly magnetic metals, the net moment's fall with pressure was within 12% of the measured one in two of them, but three times too small in YFe₂, and in 29 crystals whose d ln m/d ln V was 1 or more, another meta-GGA found no magnetic order in half, and typically differed by a factor of two in the rest."}, "notes": ["The values leave out spin–orbit coupling.", "The remaining notes are on the crystal's structure and ground state.", "r²SCAN binds trivalent Yb too weakly, by about 0.6 eV for each Yb atom beyond its usual error, and divalent YbCl₂ by 0.4, in our tests against measurement. It also puts Yb's filled 4f levels too high, which narrows the gap of a compound of divalent Yb or closes it.", "r²SCAN can give a metal moments that are too large, or that the real one lacks, and can choose the wrong order."], "caution": "The crystal's structure or ground state is in some doubt; see the notes after the results.", "values": {"log_moment_slope_with_log_volume": -1.02, "hydrostatic_bulk_modulus_GPa": 105}, "structure": {"cell": {"a": 3.748, "c": 6.832}, "sites": [["Yb", "2d", "1/3", "2/3", 0.2958], ["O", "2d", "1/3", "2/3", 0.6255], ["Se", "1a", 0, 0, 0]], "relaxed_in": "r²SCAN", "starting_structure": "a measured one from the Crystallography Open Database"}, "ground_state": {"method": "r²SCAN", "program": "dft", "energy_above_hull_meV_per_atom": 0, "magnetic_order": "ferromagnetic", "kind_of_order_is_decided_in_this_method": false}, "notes_on_the_results": {"notes": ["With 2% less and more volume (steps of 0.02 in ln V), and the shape and atoms relaxed, in the same magnetic order, the pressure changes by +2.22 and −2.00 GPa, which is a bulk modulus of 105 GPa. Each 1% of volume changes a by 0.27% and c by 0.46%.", "The integral of the spin density's size, which is 0.37 μB per atom, changes by +1.99% when squeezed and by −2.07% when stretched, so d ln m/d ln V is −1.02. The net moment changes by +0.037 and −0.038 μB per formula unit.", "The remaining notes are on the crystal's structure and ground state.", "The magnetic order is undecided, since the lowest states are too close to rank with confidence.", "With an open 4f shell on Yb, the crystal may really have a gap: in our tests r²SCAN left none in NaYbS₂, to which HSE06 gave 2.2 eV."]}, "run_times": {"this_property": ["r²SCAN relaxation in a fixed cell, 5 runs (5 atoms, 1,352 k-points, spin-polarised): from 51 s (2 steps) to 1.7 min (4 steps) on 16 vCPUs (AMD EPYC), summing to 5.5 min."]}}